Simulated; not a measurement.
{"formula": "MgZn7O8", "space_group": "Cm", "property": "point defect", "of": {"defect": "Zn on Mg's site"}, "method": {"name": "HSE06 supercell at one k-point, with the atoms held where r²SCAN left them after a search in PBEsol, and corrected for its size", "program": "VASP 6.6.1, with our DFT code for the band gap and the permittivities, and pydefect 0.10.1 for the correction", "known_error": "This sort of defect wasn't checked systematically, but donors' levels deeper than 0.1 eV were 0.3 eV from measured ones on average, and anion vacancies' 0.5 eV."}, "notes": ["Charges from +2 to −2 were calculated, in a supercell of 64 atoms whose images lie 10.0 Å apart. There, at one mean-value k-point, away from Γ, VASP relaxed 15 defect structures with PBEsol, and then, with r²SCAN, the best at each charge that the defect held. A relaxation stops, often at its first step in the second functional, once it is predicted to gain under 4 meV more in the first or 8 meV in the second, and that gain is counted. One that runs out of steps may have up to 50 meV left. The size correction (after Kumagai and Oba) uses a static permittivity of 8.2 to 9.1 by axis.", "VASP then ran HSE06 on one of the defect's structures and on the perfect cell, with the atoms held. Those are the states that were stable in r²SCAN or might become so, and the hybrid hasn't tested any other charge. The valence-band top is the perfect cell's highest level, moved by r²SCAN's step from its k-point to the true top, and the gap of 2.8 eV is HSE06's by our DFT code.", "An electron that might trap itself beside it wasn't sought. Only the nearest neighbours are listed, so longer bonds may be left out.", "The remaining notes are on the crystal's structure and ground state.", "The gap of an oxide of Zn, Cd, In or tetravalent Sn in r²SCAN is often half the real one."], "caution": "Some of these results are doubtful; see the notes after them.", "structure": {"cell": {"a": 10.398, "b": 6.478, "c": 7.649, "beta": 132.82}, "sites": [["Mg", "2a", 0, 0, 0], ["Zn", "2a", 0.0854, 0, 0.6678], ["Zn", "2a", 0.5023, 0, 0.0019], ["Zn", "2a", 0.5832, 0, 0.6656], ["Zn", "4b", 0.2499, 0.2514, 0.4994], ["Zn", "4b", 0.3349, 0.2482, 0.167], ["O", "2a", 0.1894, 0, 0.9999], ["O", "2a", 0.2754, 0, 0.6672], ["O", "2a", 0.6926, 0, 0.0006], ["O", "2a", 0.775, 0, 0.6682], ["O", "4b", 0.0245, 0.2493, 0.166], ["O", "4b", 0.441, 0.2505, 0.5001]], "relaxed_in": "r²SCAN", "starting_structure": "an ordered model of a disordered alloy, made by putting other elements into a structure from the Materials Project or the Crystallography Open Database and relaxing it with the learned potential PET-OMat"}, "values": {"host_band_gap_eV": 2.82, "stable_charges": [0], "transition_levels": []}, "ground_state": {"method": "r²SCAN", "program": "our DFT code", "energy_above_hull_meV_per_atom": 12, "magnetic_order": "none"}, "notes_on_the_results": {"notes": ["The defect is neutral at every Fermi level, with no level found in the gap. No positive state was found to be stable in the gap. No negative state was found to be stable in the gap.", "Counting from the valence-band top, the study from r²SCAN's energies, in the same gap, has no level in the gap.", "At a charge of 0, it has 4 O at 1.96 Å, where Mg had 4 O at 1.96 Å.", "HSE06 often makes so wide a gap too narrow, by a few tenths of an eV or, in the widest, by over 2 eV, so levels may lie further from one edge or both than is given, and one just inside the true gap may be missed."]}, "run_times": {"this_property": ["Our DFT code, r²SCAN single point (16 atoms, 45 k-points): 9 s on 4 vCPUs (AMD EPYC 9R45).", "Our DFT code, HSE06 single point (16 atoms, 45 k-points): 49 s on 16 vCPUs (Intel Xeon 6975P-C).", "Our DFT code, r²SCAN single point with band energies (16 atoms, 100 k-points, bands at 4 k-points): 26 s on 4 vCPUs (Intel Xeon 6975P-C).", "Our DFT code, r²SCAN DFPT Γ-point phonons, permittivity and Born charges with their ground state (16 atoms, 96 k-points, 336-point k-mesh for the density and further k-points of its own for the field's response): 19 min on 4 vCPUs (Intel Xeon Platinum 8488C).", "pydefect, finite-size charge corrections, 14 runs: 2 to 3 s each on 4 vCPUs, summing to 29 s.", "Its runs, timed or not, include those on the perfect crystal, and the semilocal search for the defect's structures."]}}